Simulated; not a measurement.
{"formula": "CaMoO4", "space_group": "I4_1/amd", "property": "phonon spectrum", "method": {"name": "harmonic phonons by finite displacements in r²SCAN", "program": "The DFT code for the forces and phonopy 4.13 for the interpolation, with our own scripts for the force constants and sums", "known_error": "In our tests of r²SCAN on insulators without moments, the highest optical frequency at Γ, without any longitudinal shift, was typically 1.3% from the measured one (91 crystals) and the entropy at 298 K 1.2% (62), with nine in ten within about 6 and 4%, but one soft polar mode was 30% too low."}, "notes": ["The force constants are from frozen waves at 7 distinct wavevectors, on a superlattice that is at least 13 Å across.", "The LO–TO splitting is from Born charges and ε∞ found by perturbation theory with r²SCAN.", "The optical frequencies at Γ are without the shift of the longitudinal modes.", "The sums over the modes are given whether or not the crystal survives to each temperature, and leave out anharmonicity and thermal expansion.", "An instability between the calculated wavevectors could be missed, as could a weak one to a uniform strain.", "The Debye temperature is that of a Debye spectrum with the same mean frequency, and can lie far from the usual one, which rests on the sound waves.", "The dispersion's lines are in the reciprocal axes of the conventional cell, and run from Γ up to the wave that doubles the primitive cell. A point with * is interpolated, which is least sure for the lowest branches, and can make a real mode imaginary. At ζ = 0 the longitudinal modes have their shift for that direction.", "Wavevectors q are in the reciprocal axes of the conventional cell.", "The remaining notes are on the crystal's structure and ground state.", "In a wide-gap oxide of Ti, V, Nb, Ta, Mo or W, the gap in r²SCAN is typically 0 to 15% below the measured edge of absorption, by our tests."], "caution": "The crystal's structure or ground state is in some doubt; see the notes after the results.", "values": {"has_imaginary_modes": false, "highest_frequency_cm-1": 955, "optical_frequencies_at_gamma_cm-1": [68, 89, 89, 102, 102, 136, 153, 171, 171, 185, 189, 224, 224, 241, 241, 273, 281, 281, 323, 334, 346, 346, 361, 378, 413, 837, 837, 841, 851, 871, 871, 939, 946], "highest_longitudinal_frequency_at_gamma_cm-1": 949, "frequencies_at_zone_boundary_cm-1": {"q = (0, 0, 1)": [54, 54, 99, 99, 100, 100, 137, 137, 147, 147, 150, 150, 192, 192, 221, 221, 255, 255, 278, 278, 292, 292, 332, 332, 349, 349, 401, 401, 829, 829, 884, 884, 899, 899, 940, 940], "q = (1/2, 0, 1/2)": [60, 78, 88, 93, 94, 103, 123, 146, 159, 160, 179, 186, 189, 194, 212, 225, 227, 245, 285, 290, 303, 314, 327, 334, 350, 364, 374, 418, 831, 837, 842, 868, 870, 938, 943, 951], "q = (1/2, 1/2, 0)": [77, 77, 107, 107, 122, 122, 128, 128, 158, 158, 168, 168, 198, 198, 202, 202, 216, 216, 296, 296, 298, 298, 318, 318, 364, 364, 398, 398, 846, 846, 856, 856, 916, 916, 941, 941]}, "dispersion_cm-1": {"(ζ, 0, 0)": {"ζ = 0": [0, 0, 0, 68, 89, 89, 102, 102, 136, 153, 171, 173, 185, 189, 224, 241, 241, 260, 273, 281, 310, 323, 334, 346, 346, 361, 378, 413, 837, 841, 851, 871, 871, 939, 940, 946], "ζ = 1/2": [37, 59, 94, 106, 107, 108, 125, 125, 141, 152, 170, 171, 196, 199, 201, 217, 222, 246, 276, 286, 305, 312, 316, 340, 345, 367, 385, 413, 833, 847, 853, 877, 886, 929, 939, 943], "ζ = 1": [54, 54, 99, 99, 100, 100, 137, 137, 147, 147, 150, 150, 192, 192, 221, 221, 255, 255, 278, 278, 292, 292, 332, 332, 349, 349, 401, 401, 829, 829, 884, 884, 899, 899, 940, 940]}, "(ζ, ζ, 0)": {"ζ = 0": [0, 0, 0, 68, 89, 89, 102, 102, 136, 153, 171, 173, 185, 189, 224, 241, 241, 260, 273, 281, 310, 323, 334, 346, 346, 361, 378, 413, 837, 841, 851, 871, 871, 939, 940, 946], "ζ = 1/4*": [41, 59, 80, 89, 107, 110, 116, 122, 123, 145, 177, 179, 184, 190, 216, 228, 234, 239, 278, 281, 310, 322, 326, 334, 340, 376, 378, 410, 839, 846, 851, 866, 887, 934, 940, 944], "ζ = 1/2": [77, 77, 107, 107, 122, 122, 128, 128, 158, 158, 168, 168, 198, 198, 202, 202, 216, 216, 296, 296, 298, 298, 318, 318, 364, 364, 398, 398, 846, 846, 856, 856, 916, 916, 941, 941]}, "(0, 0, ζ)": {"ζ = 0": [0, 0, 0, 68, 89, 89, 102, 102, 136, 153, 171, 171, 189, 224, 224, 241, 241, 273, 281, 281, 305, 323, 334, 346, 346, 363, 378, 413, 837, 837, 841, 871, 871, 939, 946, 949], "ζ = 1/2": [52, 52, 83, 83, 93, 93, 94, 111, 136, 165, 187, 187, 200, 225, 225, 246, 246, 249, 280, 288, 288, 318, 324, 327, 327, 367, 369, 423, 831, 841, 841, 869, 869, 937, 942, 953], "ζ = 1": [54, 54, 99, 99, 100, 100, 137, 137, 147, 147, 150, 150, 192, 192, 221, 221, 255, 255, 278, 278, 292, 292, 332, 332, 349, 349, 401, 401, 829, 829, 884, 884, 899, 899, 940, 940]}}, "density_of_states": {"bin_width_cm-1": 50, "percent_of_modes": [1, 11, 14, 13, 12, 7, 12, 6, 3, 0, 0, 0, 0, 0, 0, 0, 8, 6, 8, 0]}, "mean_frequency_cm-1": 366, "mean_frequency_by_element_cm-1": {"Ca": 203, "Mo": 298, "O": 424}, "debye_temperature_of_the_mean_frequency_K": 702, "widest_gap_cm-1": 406, "branch_groups": [{"branches": 28, "range_cm-1": [0, 423], "kinetic_energy_percent": {"O": 61, "Ca": 21, "Mo": 17}}, {"branches": 8, "range_cm-1": [829, 955], "kinetic_energy_percent": {"O": 85, "Mo": 15}}], "zero_point_energy_meV_per_atom": 68.0, "vibrational_free_energy_meV_per_atom": {"50 K": 68, "100 K": 66, "200 K": 54, "298 K": 35, "600 K": -61, "1000 K": -241}, "vibrational_entropy_J_per_K_mol_atoms": {"50 K": 1.8, "100 K": 6.5, "200 K": 15.5, "298 K": 22.5, "600 K": 37.2, "1000 K": 49.2}, "isochoric_heat_capacity_J_per_K_mol_atoms": {"50 K": 4.0, "100 K": 9.8, "200 K": 16.0, "298 K": 18.9, "600 K": 22.7, "1000 K": 24.1}, "isochoric_specific_heat_at_298_K_J_per_g_K": 0.567, "mean_on_site_force_constant_N_per_m": {"Ca": 108, "Mo": 992, "O": 259}, "rms_displacement_along_one_axis_at_298_K_Å": {"Ca": 0.093, "Mo": 0.083, "O": 0.123}, "rms_displacement_along_one_axis_at_0_K_Å": {"Ca": 0.049, "Mo": 0.036, "O": 0.067}, "rms_displacement_by_axis_at_298_K_Å": {"Ca": {"c": 0.089, "perpendicular to c": 0.095}, "Mo": {"c": 0.076, "perpendicular to c": 0.087}, "O": {"c": 0.118, "perpendicular to c": 0.126}}}, "measured": ["Measured on CaMoO4 (I41/a): Debye temperature 432.8 K (298 K, from elastic constants, Hill average from single-crystal elastic constants, ultrasonic pulse).", "Measured on CaMoO4 (I41/a): heat capacity 114.3 J/(mol K) (single crystal, 298 K).", "Measured on CaMoO4 (tetragonal, I41/a): heat capacity 115 J/(mol K).", "Measured on CaMoO4 (I41/a): heat capacity 114.3 J/(mol K) (298.15 K, low-temperature calorimetry).", "Measured on CaMoO4 (I41/a): highest zone-centre phonon 879 cm⁻¹ (spontaneous Raman).", "Measured on CaMoO4 (I41/a): standard entropy 20.28 J/(K·mol of atoms) (298.15 K, low-temperature heat capacity).", "Measured on CaMoO4 (I41/a): standard entropy 29.3 cal/(mol K) (298 K).", "Measured on CaMoO4 (I41/a): standard entropy 122.6 J/(mol K) (single crystal, 298 K)."], "structure": {"origin_choice": 2, "cell": {"a": 7.358, "c": 6.599}, "sites": [["Ca", "4a", 0, 0.75, 0.125], ["Mo", "4b", 0, 0.25, 0.375], ["O", "16h", 0, 0.0615, 0.2095]], "relaxed_in": "r²SCAN", "starting_structure": "a guess, made by putting other elements into another crystal's structure, and relaxing or resizing it with learned potentials"}, "ground_state": {"method": "r²SCAN", "program": "dft", "energy_above_hull_meV_per_atom": 43, "magnetic_order": "none"}, "notes_on_the_results": {"notes": ["The zone's boundary is listed only where a wave doubles the cell. The softest mode there has 52% of its kinetic energy on Mo, 29% on O and 19% on Ca, and moves the atoms mostly perpendicular to c.", "The remaining notes are on the crystal's structure and ground state.", "The crystal lies 43 meV per atom above another structure of this formula, a measured one (COD 1570754) in space group I4_1/a."]}, "run_times": {"this_property": ["r²SCAN single point, 29 runs: from 9 s (12 atoms, 4×4×4 k-mesh) to 26 s (24 atoms, 32 k-points) on 4 vCPUs (AMD EPYC), summing to 10 min.", "r²SCAN single point, 12 runs (48 atoms, 16 k-points): 15 to 18 s each on 16 vCPUs (AMD EPYC), summing to 3.3 min.", "r²SCAN DFPT permittivity and Born charges with their ground state (12 atoms, 45 k-points, further k-points of its own for the field's response): 15 s on 4 vCPUs (AMD EPYC).", "phonopy, phonon spectrum and thermal properties from given force constants (12 atoms): 5 s on 4 vCPUs (AMD EPYC).", "phonopy, phonon density of states from given force constants (12 atoms): 4 s on 4 vCPUs (AMD EPYC).", "phonopy, phonon dispersion from given force constants (12 atoms): 2 s on 4 vCPUs (AMD EPYC).", "Together these used 95 vCPU-minutes."]}}